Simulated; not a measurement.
{"formula": "CoPS3", "space_group": "C2/m", "property": "the elastic constants, and the bulk, shear and Young's moduli, in a hybrid", "method": {"name": "small strains in a hybrid, starting from the crystal as relaxed in HSEsol", "program": "dft", "run_in": "HSEsol", "as_run": ["The DFT code strained the relaxed crystal in HSEsol. Its stresses aren't corrected for its coarse k-mesh, since we make no such correction for a magnetic insulator."], "by_quantity": ["bulk modulus: HSEsol, Hill's mean"], "in_general": "The crystal is strained slightly along each independent direction, in the hybrid that relaxed it and its own magnetic order. Each cell's atoms are relaxed on a coarse k-mesh, and r²SCAN's change of stress on a fine one corrects for that, except in a magnetic or correlated insulator, or where a strain nearly closes r²SCAN's gap. The moduli are Hill's means at 0 K. The DFT code relaxes the crystal and each strained cell's atoms, and gives the stresses. Our own scripts combine them and fit the constants."}, "notes": ["The DFT code strained the relaxed crystal in HSEsol. Its stresses aren't corrected for its coarse k-mesh, since we make no such correction for a magnetic insulator."], "caution": "Some of these results are doubtful; see the notes after them.", "values": {"bulk_modulus_in_GPa": 26, "shear_modulus_in_GPa": 18, "Young's_modulus_in_GPa": 44}, "structure": {"cell": {"a": 5.856, "b": 10.161, "c": 6.84, "beta": 106.83}, "sites": [["Co", "4g", 0, 0.1674, 0], ["P", "4i", 0.4439, 0, 0.8356], ["S", "4i", 0.2428, 0, 0.2344], ["S", "8j", 0.2521, 0.1682, 0.7651]], "relaxed_in": "HSEsol", "starting_structure": "a calculated one from the Materials Project"}, "notes_on_the_results": {"notes": ["Elastic constants in GPa (atoms relaxed under strains of about 1%, x along a and y in the plane of a and b): C₁₁ = 134, C₁₂ = 36.9, C₁₃ = 2.3, C₂₂ = 135, C₂₃ = 2.3, C₃₃ = 12.8, C₄₄ = 4.0, C₅₅ = 4.9, C₆₆ = 48.9, C₁₅ = 0.3, C₂₅ = −0.5, C₃₅ = 0.3, C₄₆ = −0.8.", "A polycrystal, by Hill's mean: bulk modulus 26.0 GPa, shear modulus 17.9 GPa, Young's modulus 43.6 GPa, Poisson's ratio 0.22. The crystal is so anisotropic that the mean is only a rough guide, since Reuss's and Voigt's bounds put the bulk modulus between 11.6 and 40.5 GPa and the shear modulus between 8.2 and 27.5 GPa."]}, "run_times": {"this_calculation": ["HSEsol relaxation in a fixed cell for the elastic constants, 5 runs (20 atoms, 36 k-points, spin-polarised): from 23 min to 53 min (both of those: 6 steps) on 16 vCPUs, summing to 3.1 h.", "HSEsol relaxation in a fixed cell for the elastic constants, 4 runs (20 atoms, 36 k-points, spin-polarised): from 39 min (6 steps) to 63 min (7 steps) on 32 vCPUs, summing to 3.6 h.", "Together these used 164 vCPU-hours."]}}